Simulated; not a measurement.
{"formula": "AgC3N2H6S", "space_group": "P-1", "property": "Seebeck coefficient against doping and temperature", "of": {"carriers": "electrons"}, "method": {"name": "Boltzmann equation at a constant relaxation time, on r²SCAN's bands with spin–orbit coupling and without rVV10", "program": "The DFT code and BoltzTraP2 26.3.1", "known_error": "In our only tests with gaps over 1 eV in r²SCAN, on three oxides and TiCoSb, whose gaps reach 2.2 eV, it fell short of all 14 measured coefficients, typically by a third."}, "notes": ["BoltzTraP2 interpolated the bands from 214 k-points that symmetry leaves distinct, and misses further points near the edges by about 1 meV.", "Each mass is that of one parabolic band with as many electrons and the same conductivity or Seebeck coefficient.", "The values without an axis are for grains of all orientations side by side. In so low a symmetry the axes are the conductivity's principal ones, which are found anew at each doping and temperature.", "While one sign of carrier conducts, the coefficient depends on how the relaxation time changes with energy, and not on its length. The second set of values has scattering in proportion to the density of states, which in doped crystals missed measurements by more, nearly always falling short, and sometimes had the wrong sign.", "The highest power factor is sought among the dopings of 10¹⁷ to 10²¹ per cm³ that give the coefficient the carriers' own sign, and leave the Fermi level within 0.5 eV of the gap.", "Doping only moves the Fermi level in the static crystal's bands, which is crude at 10²¹ per cm³. Phonon drag and polarons are left out, and whether the crystal can be so doped or so heated isn't calculated.", "The remaining notes are on the crystal's structure and ground state.", "r²SCAN+rVV10 puts Cu's and Ag's filled d levels too high, so such a compound's gap is typically 0.6 to 1.1 eV too narrow, and can close."], "structure": {"cell": {"a": 5.909, "b": 6.994, "c": 7.371, "alpha": 73.72, "beta": 70.31, "gamma": 81.85}, "sites": [["Ag", "2i", 0.0287, 0.1491, 0.1051], ["C", "2i", 0.3915, 0.7541, 0.1337], ["C", "2i", 0.4621, 0.0629, 0.4116], ["C", "2i", 0.4997, 0.7169, 0.6337], ["N", "2i", 0.2424, 0.6766, 0.6912], ["N", "2i", 0.3988, 0.2592, 0.9345], ["H", "2i", 0.1904, 0.7002, 0.5679], ["H", "2i", 0.2215, 0.5295, 0.7613], ["H", "2i", 0.2708, 0.0466, 0.4383], ["H", "2i", 0.3956, 0.3421, 0.4953], ["H", "2i", 0.4381, 0.9907, 0.7216], ["H", "2i", 0.4358, 0.3632, 0.242], ["S", "2i", 0.0977, 0.7668, 0.2354]], "relaxed_in": "r²SCAN+rVV10", "starting_structure": "a measured one from the Crystallography Open Database"}, "values": {"net_doping_per_cm3": [1e+18, 1e+19, 1e+20, 1e+21], "seebeck_coefficient_microvolt_per_K": {"300 K": [-531, -334, -151, -38], "600 K": [-619, -421, -228, -70], "900 K": [-668, -470, -274, -97]}, "seebeck_coefficient_with_scattering_by_density_of_states_microvolt_per_K": {"300 K": [-481, -286, -109, -2], "600 K": [-563, -365, -173, -19], "900 K": [-611, -413, -218, -46]}, "seebeck_coefficient_by_axis_microvolt_per_K": {"best conducting": {"300 K": [-530, -334, -151, -45], "600 K": [-622, -424, -233, -84], "900 K": [-677, -479, -284, -114]}, "second": {"300 K": [-529, -332, -149, -33], "600 K": [-614, -416, -223, -53], "900 K": [-656, -457, -261, -69]}, "third": {"300 K": [-543, -345, -158, -6], "600 K": [-616, -418, -221, -29], "900 K": [-651, -452, -254, -55]}}, "conductivity_over_relaxation_time_1e18_per_ohm_m_s": {"300 K": [0.024, 0.24, 2.4, 16], "600 K": [0.021, 0.21, 2.1, 15], "900 K": [0.018, 0.18, 1.7, 13]}, "conductivity_over_relaxation_time_by_axis_1e18_per_ohm_m_s": {"best conducting": {"300 K": [0.042, 0.42, 4.1, 30], "600 K": [0.037, 0.37, 3.6, 27], "900 K": [0.032, 0.32, 3.1, 25]}, "second": {"300 K": [0.023, 0.23, 2.2, 15], "600 K": [0.019, 0.19, 1.9, 12], "900 K": [0.016, 0.15, 1.5, 10]}, "third": {"300 K": [0.0082, 0.082, 0.84, 4.7], "600 K": [0.0075, 0.075, 0.72, 4.0], "900 K": [0.006, 0.059, 0.57, 3.3]}}, "fermi_level_above_the_conduction_band_bottom_eV": {"300 K": [-0.1, -0.04, 0.04, 0.22], "600 K": [-0.25, -0.13, 0.0, 0.21], "900 K": [-0.43, -0.25, -0.06, 0.18]}, "conductivity_mass_in_electron_masses": {"300 K": [1.2, 1.2, 1.2, 1.7], "600 K": [1.3, 1.3, 1.4, 1.9], "900 K": [1.6, 1.6, 1.6, 2.2]}, "seebeck_mass_in_electron_masses": {"300 K": [1.3, 1.3, 1.3, 1.3], "600 K": [1.3, 1.3, 1.3, 1.2], "900 K": [1.3, 1.3, 1.3, 1.2]}, "highest_power_factor_over_relaxation_time_1e10_W_per_m_K2_s": {"300 K": 5.4, "600 K": 12, "900 K": 17}, "doping_at_that_power_factor_per_cm3": {"300 K": 1e+20, "600 K": 2e+20, "900 K": 3e+20}, "seebeck_coefficient_at_that_power_factor_microvolt_per_K": {"300 K": -146, "600 K": -161, "900 K": -175}, "gap_of_these_bands_eV": 3.44}, "ground_state": {"method": "r²SCAN+rVV10", "program": "dft", "energy_above_hull_meV_per_atom": 168, "magnetic_order": "none"}, "notes_on_the_results": {"notes": ["The bands have a gap of 3.44 eV, against a gap of 3.46 eV without spin–orbit coupling.", "Within 0.3 eV of their bottom, the conduction bands have minima at the zone-boundary point k = (0, 0.5, 0) (one valley). Here k is in the reciprocal axes of the conventional cell. Valleys with a barrier of under 15 meV between them count as one.", "The remaining notes are on the crystal's structure and ground state.", "Its volume ends 6% smaller than in the measured structure from which it began. The calculation leaves out thermal and zero-point expansion."]}, "run_times": {"this_property": ["r²SCAN single point (26 atoms, 36 k-points): 14 s on 4 vCPUs (AMD EPYC).", "r²SCAN single point (26 atoms, 175 k-points): 17 s on 16 vCPUs (AMD EPYC).", "r²SCAN single point with band energies, 2 runs (26 atoms, 36 k-points): 8 s (bands at 156 k-points) and 10 s (bands at 59 k-points) on 16 vCPUs (AMD EPYC).", "r²SCAN+SOC single point with band energies, 2 runs (26 atoms, 36 k-points): 31 s (bands at 88 k-points) and 46 s (bands at 166 k-points) on 16 vCPUs (AMD EPYC).", "BoltzTraP2, band interpolation and Boltzmann transport (26 atoms, 10 bands, 214 irreducible k-points): 4 s on 4 vCPUs (Intel Xeon).", "BoltzTraP2, band interpolation and search for valleys (26 atoms, 10 bands, 214 irreducible k-points): 2 s on 4 vCPUs (Intel Xeon).", "Together these used 31 vCPU-minutes."]}}